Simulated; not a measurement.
{"formula": "NiGeIrO6", "space_group": "P-31c", "property": "effective masses", "method": {"name": "r²SCAN+U without spin–orbit coupling or phonons, as the bare bands' conductivity masses, averaged over each edge's carriers at 300 K", "program": "The DFT code and BoltzTraP2 26.3.1", "known_error": "We have no test on magnets, whose masses depend strongly on the functional and the U."}, "notes": ["A carrier's mass is the harmonic mean over directions.", "The distance to the next band is the least at one k-point, among the states within 0.1 eV of the edge.", "The masses are averaged over magnetic domains.", "Spin–orbit coupling on its heavy atoms can change the masses markedly.", "The moments are held in their order, which a real crystal may have lost at 300 K. Another order, even of nearly the same energy, can halve or double a heavy mass.", "These masses can depend strongly on the U, and with the same U two codes differed by a quarter in one of our tests. Real carriers in such a crystal may hop as small polarons, which are left out.", "The remaining notes are on the crystal's structure and ground state.", "The magnetic orders were compared without spin–orbit coupling, which is strong on Ir, and can change which is lowest.", "r²SCAN+U can choose the wrong magnetic order, or give one to a crystal that really has none."], "caution": "Some of these results are doubtful; see the notes after them.", "structure": {"cell": {"a": 4.97, "c": 8.664}, "sites": [["Ni", "2b", 0, 0, 0], ["Ge", "2c", "1/3", "2/3", 0.25], ["Ir", "2d", "2/3", "1/3", 0.25], ["O", "12i", 0.0059, 0.3547, 0.1323]], "relaxed_in": "r²SCAN+U (U = 2.4 eV on Ni)", "starting_structure": "a calculated one from the Alexandria database"}, "values": {"electron_mass_mₑ": 2.0, "electron_masses_by_direction_mₑ": {"in the ab plane": 1.3, "along c": 22}, "electron_density_of_states_mass_mₑ": 3.4, "effective_density_of_conduction_states_at_300_K_per_cm3": 1.6e+20, "distance_to_the_next_conduction_band_of_its_spin_eV": 0.0, "hole_mass_mₑ": 2.5, "hole_masses_by_direction_mₑ": {"in the ab plane": 2.3, "along c": 2.8}, "hole_density_of_states_mass_mₑ": 3.4, "effective_density_of_valence_states_at_300_K_per_cm3": 1.6e+20, "distance_to_the_next_valence_band_of_its_spin_eV": 0.02}, "ground_state": {"method": "r²SCAN+U", "program": "dft", "energy_above_hull_meV_per_atom": 89, "magnetic_order": "antiferromagnetic"}, "notes_on_the_results": {"notes": ["The gap of these bands, 0.33 eV, is well under HSE06's, 1.40, but HSE06 can overstate the gaps of such compounds, so either may be the nearer.", "The real crystal may be a metal, without these band edges.", "The magnetic cell is twice as large as the crystal's primitive cell. That folds the bands, so the next band can be the same one, brought from another wavevector.", "The remaining notes are on the crystal's structure and ground state.", "The ground state's band edges weren't searched for again with spin–orbit coupling, so its gap with that may be too wide.", "The crystal has moments on Ir, which has no U, and in our tests on such compounds the gap in r²SCAN+U was typically a third of HSE06's."]}, "run_times": {"this_property": ["r²SCAN+U single point with band energies, 8 runs (36 atoms, 108 k-points, spin-polarised): from 27 s (bands at 5 k-points) to 2.8 min (bands at 289 k-points) on 16 vCPUs (AMD EPYC), summing to 13 min.", "BoltzTraP2, band interpolation and Boltzmann transport (36 atoms, 20 bands, 563 irreducible k-points): 25 s on 4 vCPUs (AMD EPYC).", "Together these used 3.5 vCPU-hours."]}}